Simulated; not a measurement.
{"series": "CH3C(N)NH* → CH3C(N)N* + H*, on the clean faces of conductors", "what_changes": "the face", "about": "These values are gathered from the members' own records, and the series may have further members that aren't given here. A pair of members is compared in the methods that have both. The methods disagree on it if two put it in opposite orders, each by more than any stated margin, and it's otherwise too close to tell if one is within that margin. Signs are counted likewise. A percentage is null where the mean size is within the margin. Agreement between methods doesn't show that they're right.", "quantities": [{"quantity": "the reaction's energy, in eV", "methods_and_checks": ["Plane-wave PAW DFT. rev-vdW-DF2 made the structures and vibrations, from starts that learned potentials proposed, and r²SCAN+rVV10, optB88-vdW and RPBE are single points on those structures. optB88-vdW is close kin to rev-vdW-DF2, so their agreement shows little, and RPBE has no dispersion, so it binds large fragments too weakly. A star marks what is adsorbed. Each fragment is alone in its cell on a clean face, where a film that grows is crowded and rough. Energies are electronic, with no zero-point energy unless they say so. Against 9 binding energies of H, O and small molecules on Ru, Rh and Ir, derived from measurements, the mean absolute error was 0.33 eV (29% of the mean size) in rev-vdW-DF2, 0.49 (43%) in r²SCAN+rVV10, 0.33 (29%) in optB88-vdW and 0.29 (25%) in RPBE. In rev-vdW-DF2, all of them were too strong. RPBE's error is mostly that of NH₃ and two alkanes, which it binds too weakly or not at all. In rev-vdW-DF2, 7 differences between them of over 0.2 eV (0.61 on average) were 25% off, and 100% had the right sign. So rev-vdW-DF2 missed our pass mark (0.2 eV and 25%, with differences under 50% off and 85% right in sign). Trends between faces are barely tested. No measured case had a halogen, a precursor or a large ligand, or was on Mo or a compound."], "members": [{"member": "Co(0001)", "rev-vdW-DF2": -0.01, "r²SCAN+rVV10": 0.27, "optB88-vdW": 0.07, "RPBE": 0.19}, {"member": "CoAl(110)", "rev-vdW-DF2": -0.29, "r²SCAN+rVV10": -0.29, "optB88-vdW": -0.27, "RPBE": -0.17}], "agreement": {"margin": 0.05, "all methods but RPBE": {"on_each_member's_sign": {"agree": 1, "disagree": 0, "too_close_to_tell": 1}, "on_each_pair's_order": {"agree": 1, "disagree": 0}}, "all methods": {"on_each_member's_sign": {"agree": 1, "disagree": 0, "too_close_to_tell": 1}, "on_each_pair's_order": {"agree": 1, "disagree": 0}}, "r²SCAN+rVV10 against rev-vdW-DF2": {"on_each_member's_sign": {"agree": 1, "disagree": 0, "too_close_to_tell": 1}, "on_each_pair's_order": {"agree": 1, "disagree": 0}, "mean_difference": 0.14, "mean_absolute_difference_as_percent_of_the_mean_size": 93.3, "mean_absolute_difference_in_changes_between_members_as_percent_of_their_mean_size": 100.0}, "optB88-vdW against rev-vdW-DF2": {"on_each_member's_sign": {"agree": 1, "disagree": 0, "too_close_to_tell": 1}, "on_each_pair's_order": {"agree": 1, "disagree": 0}, "mean_difference": 0.05, "mean_absolute_difference_as_percent_of_the_mean_size": 33.3, "mean_absolute_difference_in_changes_between_members_as_percent_of_their_mean_size": 21.4}, "RPBE against rev-vdW-DF2": {"on_each_member's_sign": {"agree": 1, "disagree": 0, "too_close_to_tell": 1}, "on_each_pair's_order": {"agree": 1, "disagree": 0}, "mean_difference": 0.16, "mean_absolute_difference_as_percent_of_the_mean_size": 106.7, "mean_absolute_difference_in_changes_between_members_as_percent_of_their_mean_size": 28.6}}}, {"quantity": "the barrier, as the rise from the reactants to the highest of them, the top and the products, in eV", "methods_and_checks": ["Plane-wave PAW DFT. rev-vdW-DF2 made the structures and vibrations, from starts that learned potentials proposed, and r²SCAN+rVV10, optB88-vdW and RPBE are single points on those structures. optB88-vdW is close kin to rev-vdW-DF2, so their agreement shows little, and RPBE has no dispersion, so it binds large fragments too weakly. A star marks what is adsorbed. Each fragment is alone in its cell on a clean face, where a film that grows is crowded and rough. Energies are electronic, with no zero-point energy unless they say so. Against 15 barriers of small molecules on Ru, Rh, Ir and NiAl, derived from measurements (three are those of functionals that match molecular beams, one of them RPBE), the mean absolute error was 0.41 eV (46% of the mean size) in rev-vdW-DF2, 0.50 (55%) in r²SCAN+rVV10, 0.35 (39%) in optB88-vdW and 0.16 (18%) in RPBE. On average rev-vdW-DF2 put the 7 from the gas 0.56 eV (77%) too low, the 5 splittings on the surface 0.29 eV (31%) too low and the 3 recombinations 0.28 eV (22%) too high. In rev-vdW-DF2, 29 differences between them of over 0.2 eV (0.87 on average) were 58% off, and 86% had the right sign. So rev-vdW-DF2 missed our pass mark (0.2 eV and 25%, with differences under 50% off and 85% right in sign). RPBE met it. Trends between faces are barely tested. No measured case had a halogen, a precursor or a large ligand, or was on Mo or a silicide."], "members": [{"member": "Co(0001)", "rev-vdW-DF2": 1.14, "r²SCAN+rVV10": 1.46, "optB88-vdW": 1.22, "RPBE": 1.35}, {"member": "CoAl(110)", "rev-vdW-DF2": 0.93, "r²SCAN+rVV10": 0.99, "optB88-vdW": 0.96, "RPBE": 1.05}], "agreement": {"margin": 0.05, "all methods but RPBE": {"on_each_member's_sign": {"agree": 2, "disagree": 0}, "on_each_pair's_order": {"agree": 1, "disagree": 0}}, "all methods": {"on_each_member's_sign": {"agree": 2, "disagree": 0}, "on_each_pair's_order": {"agree": 1, "disagree": 0}}, "r²SCAN+rVV10 against rev-vdW-DF2": {"on_each_member's_sign": {"agree": 2, "disagree": 0}, "on_each_pair's_order": {"agree": 1, "disagree": 0}, "mean_difference": 0.19, "mean_absolute_difference_as_percent_of_the_mean_size": 18.4, "mean_absolute_difference_in_changes_between_members_as_percent_of_their_mean_size": 123.8}, "optB88-vdW against rev-vdW-DF2": {"on_each_member's_sign": {"agree": 2, "disagree": 0}, "on_each_pair's_order": {"agree": 1, "disagree": 0}, "mean_difference": 0.055, "mean_absolute_difference_as_percent_of_the_mean_size": 5.3, "mean_absolute_difference_in_changes_between_members_as_percent_of_their_mean_size": 23.8}, "RPBE against rev-vdW-DF2": {"on_each_member's_sign": {"agree": 2, "disagree": 0}, "on_each_pair's_order": {"agree": 1, "disagree": 0}, "mean_difference": 0.165, "mean_absolute_difference_as_percent_of_the_mean_size": 15.9, "mean_absolute_difference_in_changes_between_members_as_percent_of_their_mean_size": 42.9}}}]}